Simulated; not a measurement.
{"property": "XPS core-level shifts at a defect", "host": "β-Si₃N₄", "formula": "Si3N4", "space_group": "P6_3/m", "defect": "C on a site of Si next to an interstitial H", "symbol": "C_Si–H_i(-1)", "charge": -1, "series": ["Core-level shifts of C in β-Si₃N₄", "Core-level shifts of the host's atoms around a guest on a site of Si next to an interstitial H in β-Si₃N₄"], "method": "Every value is calculated by DFT, and not measured, in the plane-wave PAW program VASP 6.6.1. The cell has 168 sites, on a lattice from r²SCAN in our DFT code, with one mean-value k-point, a cutoff of 410 eV and the PAW files C, H, N and Si_GW. The start is the lowest state of this charge in an earlier search of many sites, shapes and spins, in r²SCAN and HSE06. Its relaxation is in the meta-GGA r²SCAN, as a closed shell. That state's bonds, charges and core levels are used to choose at most three atoms, within 5.5 Å of the defect. On that structure, r²SCAN, the screened hybrid HSE06 and the GGA PBEsol give each one's binding energy as the difference of two total energies (ΔSCF), without and with a whole core hole. Its electron leaves the cell, the valence electrons relax, and the atoms and the other core electrons are held. The hole has no spin, and there is no spin–orbit coupling. Such an energy holds a constant of the PAW file, so only its shift is given, from a reference in the same supercell. Our own code aligns each cell with the perfect one by its far atoms' core levels, and takes out the potential of a charged defect's images, as Kumagai and Oba's point charges (Phys. Rev. B 89, 195205) in the crystal's calculated static permittivity. Bader charges are from critic2, with the smooth valence density summed in the whole density's basins, so they can differ from all-electron ones. The warm-ups start from neutral atoms' density, which in a charged cell draws a harmless warning from VASP's mixer (BRMIX).", "definitions": "A positive shift is to a higher binding energy. It's that between two peaks of one sample, with one Fermi level, in the limit of few defects. A defect that moves the Fermi level also moves all the peaks together, which isn't counted. A charged defect's own potential is counted, with no screening by free carriers or by a nearby defect of the other sign. The initial-state part is from the Kohn–Sham core level in the ground state, and the screening part is the rest, which is negative where the electrons screen the hole better than at the reference. The final state is the one that an SCF with a closed shell reached, and there are no satellites, widths or intensities. Few atoms lie beside a dilute defect, so a shift doesn't show that its peak could be seen. A small v is a vacancy.", "lab_check": "This method missed its lab check, whose mark was a mean miss of 25%. On 36 shifts of a host's atom with one or two known bonds changed, r²SCAN's mean miss was 0.63 eV, or 56% of the measured shifts' mean size (59% in HSE06 and 52% in PBEsol). Of the 34 that were measured at 0.3 eV or more, it gave 33 the right sign and 1 almost no shift, but it gave the smaller shift of Si–H in silicon the wrong sign. All are lines of O, C, Si, Ge or As, so no metal's line was checked, and none was measured at a lone defect in a bulk crystal. They are of the same bond at a surface, at an interface or in a film, where its strain, screening and charge differ. Our shift was too large in 13 of the 14 where our defect was charged (mostly O–H), and too small in 15 of the 22 where it was neutral. On 6 shifts between two forms of a guest, mostly in heavily doped or implanted samples, r²SCAN's mean miss was 2.55 eV (89%), with every sign right. Most of that miss is from two shifts in SiO₂ between forms of opposite charge, which it made about 2.5 times too large.", "known_error": "In our tests in r²SCAN, a cell about twice as large moved 35 shifts at 16 charged defects by a mean 0.02 eV (1.5% of their mean size) and at most 0.08, and 12 shifts at 6 neutral ones by a mean 0.04 eV (6%) and at most 0.15, at a deep defect in silicon. A cutoff of 600 eV with harder PAW files for the light elements moved 20 shifts by a mean 0.01 eV (0.7%). Like atoms' core levels in the perfect cells differ by up to 0.04 eV, and mostly by under 0.01, so a shift of under 0.1 eV means little. Searching 61 defects again, with three times the random moves, found a lower state at 7 of their 183 stable charges (4%).", "notes": ["H has no core level."], "lines": [{"line": "C 1s", "atom": "C1", "which": "the defect's own C", "neighbours_in_r²SCAN": "1 H at 1.09 Å and 3 N at 1.48 to 1.54 Å", "Bader_charge_in_r²SCAN_e": 0.92, "against": "the line of C_Si(0) in the same crystal", "shift_eV": {"r²SCAN": -1.98, "HSE06": -2.07, "PBEsol": -1.97}, "agreement_between_methods": "The three methods agree on the sign. They span 0.10 eV, or 5% of their mean size.", "parts_in_r²SCAN_eV": {"initial_state": -2.2, "screening": 0.22}, "alignment_and_images_included_in_r²SCAN_eV": -0.4, "reference_sites_in_r²SCAN": [{"neighbours": "4 N at 1.52 to 1.54 Å", "Bader_charge_e": 1.2}]}, {"line": "N 1s", "atom": "N4", "which": "the N whose bonds the defect changes most, or one of several such, which is on or near a site of its own, 1.5 Å from the nearest part of the defect", "neighbours_in_r²SCAN": "1 C at 1.54 Å and 2 Si at 1.75 to 1.76 Å", "Bader_charge_in_r²SCAN_e": -1.84, "against": "the line of N on the same kind of site in the perfect crystal", "shift_eV": {"r²SCAN": -0.19, "HSE06": -0.17, "PBEsol": -0.17}, "shift_from_the_mean_line_of_all_its_sites_eV": {"r²SCAN": -0.09, "HSE06": -0.07, "PBEsol": -0.08}, "agreement_between_methods": "The three methods agree on the sign. They span 0.02 eV, or 11% of their mean size.", "parts_in_r²SCAN_eV": {"initial_state": 0.0, "screening": -0.19}, "alignment_and_images_included_in_r²SCAN_eV": -0.48, "reference_sites_in_r²SCAN": [{"is_this_atom's": true, "share": 0.75, "neighbours": "3 Si at 1.73 to 1.74 Å", "Bader_charge_e": -2.31, "shift_from_the_mean_eV": 0.1}, {"share": 0.25, "neighbours": "3 Si at 1.73 Å", "Bader_charge_e": -2.31, "shift_from_the_mean_eV": -0.3}]}, {"line": "N 1s", "atom": "N6", "which": "of the N at and around the defect, the one with the largest initial-state shift, which is on or near a site of its own, 1.8 Å from the nearest part of the defect", "neighbours_in_r²SCAN": "2 Si at 1.62 Å", "Bader_charge_in_r²SCAN_e": -2.21, "against": "the line of N on the same kind of site in the perfect crystal", "shift_eV": {"r²SCAN": -3.13, "HSE06": -3.17, "PBEsol": -2.98}, "shift_from_the_mean_line_of_all_its_sites_eV": {"r²SCAN": -3.43, "HSE06": -3.47, "PBEsol": -3.27}, "agreement_between_methods": "The three methods agree on the sign. They span 0.19 eV, or 6% of their mean size.", "parts_in_r²SCAN_eV": {"initial_state": -2.98, "screening": -0.15}, "alignment_and_images_included_in_r²SCAN_eV": -0.46, "reference_sites_in_r²SCAN": [{"share": 0.75, "neighbours": "3 Si at 1.73 to 1.74 Å", "Bader_charge_e": -2.31, "shift_from_the_mean_eV": 0.1}, {"is_this_atom's": true, "share": 0.25, "neighbours": "3 Si at 1.73 Å", "Bader_charge_e": -2.31, "shift_from_the_mean_eV": -0.3}]}], "structure_in_r²SCAN": {"shape": "One C lies between the sites, with 1 H at 1.09 Å and 3 N at 1.48 to 1.54 Å. One H lies between the sites, with 1 C at 1.09 Å and 4 N at 2.07 to 2.31 Å. A 4-fold site of Si is empty, 1.07 Å from the C and 2.16 Å from the H. Those two atoms are 1.09 Å apart.", "largest_force_eV_per_Å": 0.02, "triplet_above_the_closed_shell_at_this_structure_and_k_point_eV": 4.31, "nearest_and_most_shifted_atoms": {"columns": "atom, x, y and z (Å from the defect's middle), Bader charge (e), and initial-state shift (eV; C 1s, N 1s and Si 2p) from its own site in the perfect crystal, or for one of the defect's own atoms from its reference", "rows": ["C1 0.042 0.007 0.001 +0.92 -2.20", "H2 -0.020 -1.084 0.001 +0.05 –", "N3 1.484 0.342 0.000 -1.87 +0.13", "N4 -0.706 0.391 1.296 -1.84 +0.00", "N5 -0.706 0.391 -1.295 -1.84 +0.00", "N6 0.195 2.902 0.002 -2.21 -2.98", "N7 -2.300 -1.441 0.001 -2.31 -0.52", "Si8 -2.225 -0.468 1.429 +3.07 -0.47", "Si9 -2.225 -0.467 -1.428 +3.07 -0.46", "Si10 2.395 -0.081 -1.436 +3.08 -0.41", "Si11 2.396 -0.081 1.436 +3.08 -0.41", "Si12 0.004 1.062 -2.763 +3.07 -0.26", "Si13 0.005 1.061 2.764 +3.07 -0.26", "Si14 -2.048 -3.150 0.003 +3.08 -0.37", "Si15 1.713 3.467 -0.002 +3.07 -1.54", "N16 1.204 -3.773 0.001 -2.32 -0.31", "Si17 -1.146 3.811 0.002 +3.07 -1.55", "N18 -2.619 2.847 0.000 -2.31 -0.82", "N19 2.627 3.033 1.447 -2.32 -0.74", "N20 -1.276 4.801 -1.461 -2.32 -0.77", "N21 -1.277 4.801 1.466 -2.32 -0.77", "N22 1.693 5.241 -0.006 -2.32 -0.89"]}, "references": {"C_Si(0)": "One C lies on a 4-fold site of Si, with 4 N at 1.52 to 1.54 Å."}, "primitive_cell_Å": ["0.0000 0.0000 -2.9061", "3.8027 -6.5865 0.0000", "-7.6055 0.0000 0.0000"], "supercell_matrix": [[0, 2, 1], [0, 1, -1], [-4, -1, 0]], "nearest_image_Å": 13.2}, "run_times": ["r²SCAN relaxation in VASP, with core levels and a triplet's single point (169 atoms): 597 s on 16 vCPUs (AMD EPYC).", "r²SCAN relaxation of the perfect cell in VASP, with core levels and Bader charges (168 atoms): 447 s on 16 vCPUs (AMD EPYC).", "r²SCAN relaxation in VASP, with core levels, a triplet's single point and Bader charges (168 atoms): 821 s on 16 vCPUs (AMD EPYC).", "r²SCAN single point in VASP, and its Bader charges in critic2, 3 runs (168 to 169 atoms): 189 to 265 s each on 16 vCPUs (AMD EPYC).", "r²SCAN single points without a core hole and with each, in VASP, from a semilocal warm-up, 3 runs (168 to 169 atoms): 730 to 870 s each on 16 vCPUs (AMD EPYC).", "HSE06 single point without a core hole, in VASP, from a semilocal warm-up, 3 runs (168 to 169 atoms): 684 to 1,179 s each on 16 vCPUs (AMD EPYC, Intel Xeon).", "HSE06 single point with a core hole, in VASP, from a semilocal warm-up, 6 runs (168 to 169 atoms): 713 to 1,046 s each on 16 vCPUs (AMD EPYC, Intel Xeon).", "PBEsol single points without a core hole and with each, in VASP, from a semilocal warm-up, 3 runs (168 to 169 atoms): 242 to 599 s each on 16 vCPUs (AMD EPYC, Intel Xeon).", "PBEsol single point without a core hole, in VASP, from a semilocal warm-up (168 atoms): 168 s on 16 vCPUs (AMD EPYC)."]}